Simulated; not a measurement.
{"formula": "Tl2CdSnTe4", "space_group": "I-42m", "property": "surface energy and band edges", "of": {"face": "(3 1 0)", "terminations": ["Te, with 2 Tl at 0.60 Å, Te at 0.97 Å and CdSn at 1.94 Å beneath it as cut", "Te, with Te at 0.97 Å and CdSn at 1.94 Å beneath it as cut"]}, "method": {"name": "r²SCAN+rVV10 on a slab", "program": "dft"}, "notes": ["The cut isn't flat, but goes round some atoms.", "The cut breaks 16.5 Tl–Te (3.57 to 3.64 Å) bonds per nm², for the two new faces together.", "The slab's two sides differ, so its energy and stress are their means, and any pair of numbers is in the order of the terminations.", "The slab is bare and stoichiometric. A learned potential (PET-OMat) chose its cut.", "The values leave out spin–orbit coupling.", "The remaining notes are on the crystal's structure and ground state.", "Without spin–orbit coupling, a narrow gap in r²SCAN+rVV10 of a compound of Sb, Te, Hg or Tl can be too wide as well as too narrow."], "caution": "Some of these results are doubtful; see the notes after them.", "structure": {"cell": {"a": 8.507, "c": 7.221}, "sites": [["Tl", "4c", 0, 0.5, 0], ["Cd", "2a", 0, 0, 0], ["Sn", "2b", 0, 0, 0.5], ["Te", "8i", 0.1807, 0.1807, 0.2595]], "relaxed_in": "r²SCAN+rVV10", "starting_structure": "a measured one from the Crystallography Open Database", "slab": {"atoms": 48, "thickness_A": 16.1, "surface_cell": {"a": 7.22, "b": 13.93, "gamma": 105.0}}}, "values": {"mean_surface_energy_J_per_m2": null, "ionisation_energy_eV": null, "electron_affinity_eV": null}, "ground_state": {"method": "r²SCAN+rVV10", "program": "dft", "energy_above_hull_meV_per_atom": 0, "magnetic_order": "none"}, "notes_on_the_results": {"notes": ["As cut, the slab seems to have an electric field inside, from a polar cut or from charge that passes between its sides, and it wasn't relaxed. Another termination of this face needn't have one. Such a field tilts a slab's levels, and makes its energy depend on its thickness. So its figures are unreliable, and none is given as a value."], "on_the_method": {"known_error": "None applies, since it gives no value."}}, "run_times": {"this_property": ["The learned potential PET-OMat, first guess at the structure, which DFT may not use (8 atoms): 10 s on 4 vCPUs (AMD EPYC).", "The learned potential PET-OMat, screening and relaxations of candidate slabs, 4 runs (at most 128 atoms): from 41 s (1 face) to 3.3 min (12 faces) on 16 vCPUs (Intel Xeon), summing to 6.8 min.", "r²SCAN+rVV10 relaxation in a fixed cell, 3 runs (cell with vacuum): from 43 s (24 atoms, 12 k-points, 5 steps) to 3.8 min (40 atoms, 12 k-points, 4 steps) on 4 vCPUs, summing to 7.9 min.", "r²SCAN+rVV10 relaxation in a fixed cell (32 atoms, 16 k-points, cell with vacuum, 4 steps): 6 s on one H100 GPU.", "r²SCAN+rVV10 single point, 11 runs: from 10 s (8 atoms, 128 k-points) to 3.9 min (40 atoms, 16 k-points, cell with vacuum) on 4 vCPUs, summing to 18 min.", "r²SCAN+rVV10 single point, 7 runs: from 17 s (24 atoms, 9 k-points, cell with vacuum) to 5.8 min (48 atoms, 40 k-points, cell with vacuum) on 16 vCPUs, summing to 17 min.", "r²SCAN+rVV10 single point with band energies (40 atoms, 16 k-points, bands at 16 k-points, cell with vacuum): 83 s on 16 vCPUs (Intel Xeon).", "r²SCAN+rVV10 single point with band energies, 2 runs: 12 s (8 atoms, 4×4×4 k-mesh, bands at 1 k-point) and 3.5 min (32 atoms, 16 k-points, bands at 20 k-points, cell with vacuum) on 4 vCPUs (Intel Xeon).", "HSE06 single point with band energies (8 atoms, 4×4×4 k-mesh, bands at 5 k-points): 63 s on 16 vCPUs (AMD EPYC).", "HSE06 single point, 2 runs (24 atoms, cell with vacuum): 81 s (6 k-points) and 2.0 min (9 k-points) on 16 vCPUs (Intel Xeon).", "Together these used 9.9 vCPU-hours and 6 s of an H100.", "These runs were for 5 cuts of its faces together."]}}